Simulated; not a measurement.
{"formula": "Zr3FeGa3Ge2", "space_group": "P-62m", "property": "electric field gradients and quadrupole couplings", "method": {"name": "r²SCAN", "program": "dft", "known_error": "In our tests on 74 crystals, none a known magnet or with a U, 83 quadrupole couplings lay typically 10% from the measured ones, but small ones can be far off, and in four salts with nearly degenerate d orbitals Fe's Mössbauer splittings were mostly 1.6 to 3 times too large."}, "notes": ["The gradients are for atoms at rest. Vzz is the tensor's principal value of largest size. A coupling is the size of eQVzz/h, for the isotope's tabulated quadrupole moment Q (Stone, IAEA, INDC(NDS)-0833, 2021).", "The gradients are those of the magnetic state, whose order, uneven filling of the orbitals or slight distortion can give a site a gradient or an asymmetry that the structure's symmetry forbids. Where it makes a site's atoms differ, the largest is given. An NQR line leaves out the hyperfine field of that order, which would split it.", "The remaining notes are on the crystal's structure and ground state.", "r²SCAN puts the magnetic metals Cr, Fe and Co too low in energy beside many of their compounds, so one that has been made can seem unstable, most of all where that element is among its competing phases.", "A non-collinear magnetic order, of which none was calculated, may be lower.", "r²SCAN can give a metal moments that are too large, or that the real one lacks, and can choose the wrong order."], "caution": "Some of these results are doubtful; see the notes after them.", "structure": {"cell": {"a": 6.707, "c": 3.913}, "sites": [["Zr", "3f", 0.3893, 0, 0], ["Fe", "1a", 0, 0, 0], ["Ga", "3g", 0.7638, 0, 0.5], ["Ge", "2d", "1/3", "2/3", 0.5]], "relaxed_in": "r²SCAN", "starting_structure": "a calculated one from the Alexandria database"}, "values": {"sites": {"Zr": {"Vzz_1e21_V_per_m2": -1.96, "asymmetry": 0.81, "isotope": "91Zr", "quadrupole_coupling_size_MHz": 8.34, "highest_NQR_line_MHz": 2.28}, "Fe": {"Vzz_1e21_V_per_m2": 1.61, "asymmetry": 0.0}, "Ga": {"Vzz_1e21_V_per_m2": -8.87, "asymmetry": 0.13, "Vzz_axis": "along c", "isotope": "69Ga", "quadrupole_coupling_size_MHz": 36.7, "highest_NQR_line_MHz": 18.4}, "Ge": {"Vzz_1e21_V_per_m2": -7.5, "asymmetry": 0.0, "isotope": "73Ge", "quadrupole_coupling_size_MHz": 35.5, "highest_NQR_line_MHz": 5.92}}}, "ground_state": {"method": "r²SCAN", "program": "dft", "energy_above_hull_meV_per_atom": 110, "magnetic_order": "antiferromagnetic"}, "notes_on_the_results": {"notes": ["By Löwdin's projections, Ga's p orbital along the axis of Vzz holds 0.95 electrons, and the two across it 0.70 each on average. These counts move charge from anions to cations, so they compare only between sites with like neighbours, and to about 0.03 electron. In our tests such counts followed large changes of a gradient, but not always those of about 10%.", "At Zr, Fe and Ge, a coarser mesh of k-points may change the gradient by up to a quarter, or by 0.04 × 10²¹ V/m² where it is small.", "Where the asymmetry is near 1, Vzz's sign and axis say little."]}, "run_times": {"this_property": ["r²SCAN single point with electric field gradients, 2 runs (18 atoms, spin-polarised): 53 s (448 k-points) and 58 s (800 k-points) on 16 vCPUs (AMD EPYC).", "r²SCAN single point (18 atoms, 8×8×8 k-mesh, spin-polarised): 50 s on 16 vCPUs (AMD EPYC).", "Together these used 43 vCPU-minutes."]}}